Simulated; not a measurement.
{"formula": "HfTiMn", "space_group": "Amm2", "property": "plasma frequency and Fermi velocity", "method": {"name": "r²SCAN", "program": "The DFT code and BoltzTraP2 26.3.1", "known_error": "In our tests on 28 metals, its plasma frequencies missed the measured ones by 13% in the median and were mostly too high, most of all in the magnets Fe and FeSn, at 1.7 and 2.6 times the measured."}, "notes": ["BoltzTraP2 interpolated the bands from 1144 irreducible k-points. The sums over the Fermi surface are at 300 K, without spin–orbit coupling. The plasma frequency is Drude's, unscreened. All electrons are taken to have one mean free path λ, which isn't calculated. Correlations that make electrons heavier are left out.", "These are the figures of the magnetic order that is given, and can change much with that order.", "The remaining notes are on the crystal's structure and ground state.", "r²SCAN can give a metal moments that are too large, or that the real one lacks, and can choose the wrong order.", "r²SCAN's large moments on Mn made several metals' volumes over 5% too large in our tests."], "structure": {"cell": {"a": 8.646, "b": 5.36, "c": 9.044}, "sites": [["Hf", "4c", 0.1933, 0, 0], ["Hf", "4c", 0.3217, 0, 0.3295], ["Ti", "4c", 0.2566, 0, 0.6538], ["Ti", "4d", 0, 0.2425, 0.2569], ["Mn", "2a", 0, 0, 0.5021], ["Mn", "2b", 0.5, 0, 0.8352], ["Mn", "4e", 0.5, 0.2421, 0.0735]], "relaxed_in": "r²SCAN", "starting_structure": "a calculated one from the Alexandria database"}, "values": {"plasma_frequency_eV": 1.38, "rms_fermi_velocity_1e5_m_per_s": 1.11, "resistivity_times_mean_free_path_1e-16_ohm_m2": 32.2, "lowest_plasma_frequency_eV": 1.34, "highest_plasma_frequency_eV": 1.41, "resistivity_times_mean_free_path_along_best_axis_1e-16_ohm_m2": 30.6, "resistivity_times_mean_free_path_along_worst_axis_1e-16_ohm_m2": 35.6, "spin_polarisation_of_current_percent": 9}, "ground_state": {"method": "r²SCAN", "program": "dft", "energy_above_hull_meV_per_atom": 38, "magnetic_order": "ferrimagnetic"}, "notes_on_the_results": {"notes": ["The plasma frequency is 1.41 eV along c, 1.39 along a and 1.34 along b, with a root mean square of 1.38.", "The resistivity times λ is 30.6 × 10⁻¹⁶ Ω m² along a, 30.8 along c and 35.6 along b, with a harmonic mean of 32.2.", "The mean plasma frequency is 1.02 eV for the majority spin and 0.93 eV for the minority spin, which add in squares. In these sums the two spins have 0.66 and 0.37 states per eV and atom, with root-mean-square velocities of 1.03 and 1.25 × 10⁵ m/s. With one relaxation time, the current's spin polarisation is 9%, in favour of the majority spin."]}, "run_times": {"this_property": ["r²SCAN single point with band energies, 8 runs (12 atoms, 500 k-points, spin-polarised): from 96 s (bands at 78 k-points) to 3.8 min (bands at 572 k-points) on 16 vCPUs (Intel Xeon), summing to 23 min.", "BoltzTraP2, band interpolation and Boltzmann transport, 4 runs (12 atoms, 21 bands): from 6 s (78 irreducible k-points) to 15 s (1,144 irreducible k-points) on 4 vCPUs (AMD EPYC), summing to 43 s.", "Together these used 6.3 vCPU-hours."]}}